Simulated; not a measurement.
{"material": "amorphous SiO₂/largely crystalline HfO₂ with an oxide layer of 50% In and 50% Ti", "family": "dipole layers between amorphous silica and largely crystalline hafnia", "design": {"dopant": "In", "codopant": "Ti", "share": 50}, "added_cations_1e14_per_cm2": {"In": 3.63, "Ti": 3.63}, "method": "Learned potentials made this structure. NEP89 quenched the two films, and PET-MAD relaxed them, and then, with every mass set to 25 u, melted the middle of the stack at 5000 K, held it at 3200 K for 4.5 ps, cooled it to 1400 K in 9 ps and then to 100 K, and relaxed it. r²SCAN at 500 eV (PAW, Γ point, dipole correction) then relaxed it for up to 12 steps, towards 0.12 eV/Å. Atoms tagged 0 stayed where the potentials put them, and those tagged 2 moved as one body. The undoped stacks' and crystalline oxides' values were calculated beforehand in the DFT code, with the same PAW files. A threshold shift is the vacuum step of a blank, which is the same stack with a layer of HfO₂, less this stack's.", "check_against_measurements": "This method missed its check: for six elements, differences between mean shifts were 0.32 V off, where 0.25 was allowed and predicting no change gives 0.44. That supports a large change's direction, and not its size. The other quantities are unchecked. No measured shift was compared for In. Measured with Ti alone, in other stacks: about +0.25 V for 1 nm of its oxide (Maeng et al., Applied Physics Letters 96, 082905, 2010).", "limits": "There is no silicon channel, gate metal or fixed charge, and the layer was put at the interface by hand. The potentials have no explicit long-range electrostatics. PET-MAD's energies favour large dipoles more than r²SCAN's do, so it probably exaggerates differences between layers. The slab's free faces can set its gap. The melt's height is fixed by an assumed volume for each oxide, which the added thickness mostly repeats.", "note": "This is one small glass. Its step scatters from glass to glass by 0.6 to 1.2 V, depending on the layer, so only the mean of many is a prediction. A state's shares are as the DFT code divides it among the atoms, and another division would give other shares.", "zero_of_the_shifts": "The blank only adds HfO₂ to HfO₂, which should shift nothing, yet its vacuum step lies 0.26 ± 0.05 V from that of the stack with no layer, for an unknown cause. So the zero of these shifts is unsure by about that much, and those from the blank were mostly more negative than the measured ones. This layer's mean shift is negative from the blank and positive from the stack with no layer, so the calculation doesn't show which way it moves a threshold.", "threshold_shift_of_all_cells_V": {"mean": -0.048, "standard_error": 0.059, "cells": 126, "mean_from_the_stack_with_no_layer": 0.223}, "r2SCAN": {"vacuum_step_hafnia_less_silica_eV": -1.894, "slab_gap_eV": 2.888, "highest_filled_state_shares": {"Si": 0.02, "O": 0.94, "Hf": 0.0, "Ti": 0.01, "In": 0.03}, "lowest_empty_state_shares": {"Si": 0.0, "O": 0.21, "Hf": 0.04, "Ti": 0.75, "In": 0.01}, "threshold_shift_V": 0.368, "largest_force_left_eV_per_angstrom": 0.075, "dopants": {"In": {"effective_coordination_number": 4.76, "oxygen_bond_angstrom": 2.132, "share_of_its_oxygens_on_Si": 0.53, "share_of_its_oxygens_on_Hf": 0.2}, "Ti": {"effective_coordination_number": 4.26, "oxygen_bond_angstrom": 1.882, "share_of_its_oxygens_on_Si": 0.29, "share_of_its_oxygens_on_Hf": 0.47}}, "Si_O_Si_bridges": 41, "oxygens_on_one_Si": 14, "O_O_bonds": 0}, "structure_from_the_learned_potentials": {"cell_angstrom": [10.5, 10.5, 29.0], "elements": "Si Si O O Si O Si O Si Si O O O O O O Si O O Si O O Si O O O O O Si O O O O Si O O Si Si O O Si O Si Si O O Si Si O O O O O O Si O O O O O O O Si O O Si O Si Si O O Si O O O Hf Hf O Hf Hf O Hf Hf O O O O O O Hf O O O O O O O O O Hf Hf O O O Hf Hf O O O Hf O O O O Hf O Hf O O Hf Hf O Hf Hf Hf Hf O O O O O Hf O Hf O O O O O Hf O O O Hf Ti O O O O In O In Ti O O O O O Ti O In Ti O In O O", "tags": "1010111100011110001000011011000000011001111000111010100111000110000100011122122211121221221112212221211211121222212111221211212111222211212111221111111111111111111111", "positions_angstrom": [[5.882, 3.962, 13.515], [3.743, 7.962, 6.164], [6.814, 10.474, 13.337], [6.683, 7.696, 8.059], [8.929, 3.772, 13.949], [1.251, 7.742, 9.537], [5.8, 9.617, 12.361], [2.705, 5.605, 9.186], [7.82, 4.75, 7.217], [2.595, 2.684, 7.494], [5.491, 1.182, 6.33], [1.403, 9.668, 12.411], [6.308, 8.062, 12.583], [2.64, 2.707, 11.909], [5.875, 10.014, 10.734], [7.615, 5.301, 8.736], [2.109, 6.927, 8.474], [10.08, 1.79, 8.33], [6.252, 6.631, 10.492], [6.416, 6.373, 8.944], [4.412, 10.348, 8.293], [3.906, 3.559, 7.813], [4.159, 0.345, 6.756], [8.752, 0.985, 14.971], [4.289, 9.693, 12.954], [9.396, 4.462, 7.054], [4.027, 6.804, 11.903], [4.255, 1.421, 10.461], [6.806, 7.455, 6.447], [1.114, 6.364, 7.342], [6.284, 1.548, 8.827], [2.072, 2.208, 8.93], [2.573, 7.153, 5.312], [4.028, 4.717, 8.934], [5.128, 5.672, 8.281], [4.855, 3.996, 14.76], [0.116, 8.84, 9.204], [6.64, 1.864, 7.262], [7.368, 5.939, 6.192], [6.169, 5.432, 12.856], [0.082, 10.224, 11.706], [9.784, 3.279, 12.632], [8.371, 10.347, 13.888], [9.496, 8.738, 6.519], [3.752, 9.564, 5.864], [1.523, 3.654, 6.82], [5.268, 7.325, 16.133], [0.802, 1.23, 9.263], [4.415, 4.068, 10.347], [0.493, 5.216, 5.124], [7.355, 3.432, 13.967], [6.892, 3.44, 6.984], [5.261, 2.904, 12.444], [9.544, 8.254, 8.081], [1.056, 6.641, 5.75], [9.913, 9.22, 10.593], [0.484, 1.172, 10.88], [9.32, 0.106, 12.608], [3.296, 7.754, 7.729], [2.926, 1.389, 6.603], [8.011, 1.134, 6.864], [0.978, 10.178, 8.782], [4.13, 2.79, 11.291], [10.473, 7.84, 5.567], [5.292, 7.533, 5.832], [9.605, 1.288, 6.836], [10.063, 10.273, 6.454], [5.244, 0.513, 9.576], [0.107, 3.94, 6.116], [7.954, 8.522, 5.977], [10.096, 2.412, 5.728], [5.618, 6.692, 11.972], [9.152, 5.421, 13.845], [6.098, 9.095, 20.304], [1.805, 4.123, 22.059], [8.525, 0.622, 23.441], [7.055, 5.627, 18.208], [4.523, 7.628, 21.865], [3.278, 0.624, 23.45], [5.939, 2.374, 22.34], [5.718, 2.512, 20.161], [3.48, 0.516, 19.845], [1.567, 2.562, 18.346], [9.776, 4.126, 21.854], [3.084, 2.549, 19.869], [9.774, 0.625, 21.858], [4.574, 2.378, 23.817], [0.975, 1.42, 13.987], [4.524, 0.628, 21.862], [0.692, 5.874, 22.34], [2.508, 8.918, 15.038], [6.74, 7.613, 18.53], [1.512, 7.387, 17.842], [9.773, 7.626, 21.855], [1.804, 7.626, 22.06], [4.402, 0.473, 18.16], [9.822, 2.377, 23.815], [7.382, 9.375, 23.864], [7.382, 5.87, 23.869], [5.164, 0.355, 16.361], [5.939, 9.374, 22.342], [9.819, 3.448, 15.264], [0.817, 4.545, 18.278], [2.131, 2.375, 23.876], [7.984, 8.124, 19.995], [10.003, 0.558, 19.526], [0.59, 6.017, 20.31], [2.132, 9.375, 23.875], [8.969, 9.413, 19.022], [3.276, 7.624, 23.452], [7.054, 0.624, 22.049], [4.524, 4.132, 21.865], [1.804, 0.624, 22.062], [0.622, 9.288, 20.314], [0.691, 2.374, 22.344], [5.578, 8.93, 16.155], [3.104, 3.468, 15.508], [1.682, 0.621, 19.003], [9.823, 9.371, 23.815], [8.528, 7.621, 23.441], [9.862, 4.481, 19.722], [7.381, 2.372, 23.863], [7.065, 2.379, 18.596], [4.87, 7.581, 19.491], [0.69, 9.374, 22.343], [1.649, 7.704, 19.79], [7.054, 4.124, 22.05], [3.32, 8.893, 19.791], [1.753, 3.954, 14.029], [8.282, 1.482, 19.764], [7.051, 7.622, 22.057], [3.276, 4.124, 23.451], [9.823, 5.872, 23.812], [8.527, 4.122, 23.439], [8.543, 6.18, 19.59], [0.317, 2.622, 20.148], [4.574, 5.875, 23.826], [6.764, 6.435, 16.229], [2.131, 5.875, 23.871], [4.416, 4.075, 19.654], [5.798, 4.088, 18.151], [5.785, 5.8, 20.122], [4.576, 9.377, 23.821], [5.937, 5.872, 22.348], [2.294, 5.623, 17.745], [4.493, 6.881, 17.535], [0.308, 10.297, 16.233], [8.686, 8.882, 14.513], [3.197, 6.035, 19.54], [8.226, 6.983, 14.822], [3.874, 1.392, 15.195], [0.768, 8.375, 15.973], [0.556, 5.47, 14.717], [2.148, 5.399, 15.963], [10.119, 1.755, 17.797], [3.27, 3.913, 17.714], [6.674, 1.4, 16.949], [4.544, 6.847, 14.828], [1.029, 2.73, 12.798], [10.094, 6.686, 15.904], [2.638, 0.138, 13.868], [10.322, 1.459, 15.903], [1.242, 6.66, 13.706], [3.147, 7.637, 13.509], [1.652, 2.315, 16.373], [8.351, 4.003, 18.397]]}, "structure_after_r2SCAN": {"cell_angstrom": [10.5, 10.5, 29.0], "elements": "Si Si O O Si O Si O Si Si O O O O O O Si O O Si O O Si O O O O O Si O O O O Si O O Si Si O O Si O Si Si O O Si Si O O O O O O Si O O O O O O O Si O O Si O Si Si O O Si O O O Hf Hf O Hf Hf O Hf Hf O O O O O O Hf O O O O O O O O O Hf Hf O O O Hf Hf O O O Hf O O O O Hf O Hf O O Hf Hf O Hf Hf Hf Hf O O O O O Hf O Hf O O O O O Hf O O O Hf Ti O O O O In O In Ti O O O O O Ti O In Ti O In O O", "tags": "1010111100011110001000011011000000011001111000111010100111000110000100011122122211121221221112212221211211121222212111221211212111222211212111221111111111111111111111", "positions_angstrom": [[5.621, 4.193, 13.477], [3.743, 7.962, 6.164], [6.675, 10.711, 13.206], [6.683, 7.696, 8.059], [8.677, 4.207, 13.537], [1.241, 7.746, 9.539], [5.652, 9.802, 12.315], [2.698, 5.597, 9.178], [7.82, 4.75, 7.217], [2.595, 2.684, 7.494], [5.491, 1.182, 6.33], [1.339, 9.863, 12.247], [6.194, 8.219, 12.623], [2.486, 2.71, 11.81], [5.829, 10.028, 10.686], [7.615, 5.301, 8.736], [2.109, 6.927, 8.474], [10.08, 1.79, 8.33], [6.224, 6.731, 10.482], [6.416, 6.373, 8.944], [4.412, 10.348, 8.293], [3.906, 3.559, 7.813], [4.159, 0.345, 6.756], [8.532, 1.47, 14.698], [4.136, 9.992, 12.827], [9.396, 4.462, 7.054], [3.867, 7.279, 11.609], [4.257, 1.472, 10.464], [6.806, 7.455, 6.447], [1.114, 6.364, 7.342], [6.284, 1.548, 8.827], [2.072, 2.208, 8.93], [2.573, 7.153, 5.312], [4.028, 4.717, 8.934], [5.128, 5.672, 8.281], [4.675, 4.333, 14.774], [0.111, 8.844, 9.201], [6.64, 1.864, 7.262], [7.368, 5.939, 6.192], [5.762, 5.651, 12.779], [-0.036, 10.367, 11.591], [9.568, 3.614, 12.29], [8.22, 10.723, 13.745], [9.496, 8.738, 6.519], [3.752, 9.564, 5.864], [1.523, 3.654, 6.82], [4.792, 7.929, 15.739], [0.801, 1.242, 9.23], [4.384, 4.098, 10.363], [0.493, 5.216, 5.124], [7.154, 3.745, 13.767], [6.892, 3.44, 6.984], [5.009, 3.017, 12.538], [9.544, 8.254, 8.081], [1.056, 6.641, 5.75], [9.845, 9.27, 10.548], [0.36, 1.288, 10.798], [9.207, 0.274, 12.478], [3.296, 7.754, 7.729], [2.926, 1.389, 6.603], [8.011, 1.134, 6.864], [0.993, 10.181, 8.801], [4.008, 2.826, 11.284], [10.473, 7.84, 5.567], [5.292, 7.533, 5.832], [9.605, 1.288, 6.836], [10.063, 10.273, 6.454], [5.215, 0.548, 9.558], [0.107, 3.94, 6.116], [7.954, 8.522, 5.977], [10.096, 2.412, 5.728], [5.391, 6.927, 11.855], [8.737, 5.852, 13.352], [5.484, 9.865, 19.947], [1.2, 4.909, 21.699], [7.919, 1.408, 23.081], [6.516, 6.405, 17.827], [3.918, 8.414, 21.506], [2.672, 1.41, 23.091], [5.333, 3.16, 21.98], [5.188, 3.284, 19.824], [2.954, 1.239, 19.52], [1.092, 3.324, 18.085], [9.17, 4.912, 21.495], [2.581, 3.281, 19.578], [9.169, 1.411, 21.499], [3.968, 3.164, 23.457], [0.712, 1.763, 13.8], [3.918, 1.414, 21.503], [0.086, 6.66, 21.981], [2.019, 9.293, 14.762], [6.182, 8.394, 18.169], [0.915, 8.051, 17.462], [9.167, 8.412, 21.496], [1.199, 8.412, 21.701], [3.951, 1.206, 17.87], [9.217, 3.163, 23.455], [6.777, 10.161, 23.505], [6.776, 6.656, 23.51], [4.81, 0.958, 16.141], [5.333, 10.16, 21.983], [9.66, 4.034, 14.824], [0.286, 5.275, 17.916], [1.526, 3.161, 23.516], [7.387, 8.897, 19.652], [9.459, 1.342, 19.18], [0.004, 6.777, 19.948], [1.527, 10.161, 23.515], [8.278, 10.294, 18.74], [2.671, 8.41, 23.092], [6.448, 1.41, 21.689], [3.918, 4.918, 21.505], [1.198, 1.41, 21.702], [0.011, 10.027, 19.941], [0.086, 3.16, 21.984], [5.07, 9.536, 15.783], [2.775, 4.043, 15.291], [1.153, 1.382, 18.739], [9.218, 10.157, 23.455], [7.922, 8.407, 23.082], [9.296, 5.235, 19.34], [6.775, 3.158, 23.504], [6.548, 3.172, 18.248], [4.293, 8.328, 19.102], [0.085, 10.16, 21.984], [1.06, 8.457, 19.399], [6.449, 4.91, 21.69], [2.734, 9.635, 19.392], [1.587, 4.35, 13.685], [7.842, 2.463, 19.453], [6.445, 8.408, 21.697], [2.671, 4.91, 23.092], [9.217, 6.658, 23.452], [7.921, 4.908, 23.08], [7.99, 6.963, 19.207], [-0.194, 3.415, 19.818], [3.968, 6.661, 23.467], [6.333, 7.122, 15.846], [1.525, 6.661, 23.512], [3.886, 4.833, 19.312], [5.284, 4.842, 17.828], [5.212, 6.586, 19.786], [3.97, 10.163, 23.461], [5.331, 6.658, 21.988], [1.748, 6.346, 17.366], [4.046, 7.5, 17.164], [-0.0, 10.859, 16.164], [8.547, 9.302, 14.496], [2.625, 6.823, 19.161], [7.759, 7.411, 14.293], [3.524, 1.895, 14.95], [0.143, 8.949, 15.52], [0.174, 5.918, 14.35], [1.724, 5.934, 15.601], [9.671, 2.495, 17.444], [2.772, 4.643, 17.464], [6.313, 2.038, 16.674], [4.077, 7.34, 14.473], [0.821, 3.058, 12.604], [9.691, 7.1, 15.433], [2.459, 0.54, 13.699], [10.071, 1.98, 15.662], [0.881, 6.978, 13.199], [2.681, 8.089, 13.093], [1.343, 2.896, 16.142], [7.829, 4.798, 17.969]]}, "run_times": ["melt and quench of 2 cells with the learned potential PET-MAD, 64 runs (166 atoms): 2,006 to 6,057 s each on 4 vCPUs (AMD EPYC, Intel Xeon).", "r²SCAN relaxation, 127 runs (166 atoms): 87 to 971 s each on 16 vCPUs (AMD EPYC, Intel Xeon).", "HSE06 single point, 4 runs (166 atoms): 554 to 1,938 s each on 16 vCPUs (AMD EPYC, Intel Xeon)."]}